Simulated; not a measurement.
{"formula": "HfNb2Au", "space_group": "P4mm", "property": "relaxed structure and formation energy", "method": {"name": "r²SCAN", "program": "our DFT code", "known_error": "On alloys and other crystals with few anions or none in our tests, it missed measured formation enthalpies by 0.05 eV per atom and volumes by 1.5% on average. Its competing phases and elements may have used any of our builds. Put on one zero, their energies agreed within 0.13 meV per atom in nine of ten, but about one magnetic run in fifty ended in another state."}, "notes": ["A learned potential took the relaxation's first steps, and DFT finished it. No distortion of lower symmetry was looked for, except any that an order of spins or orbitals brings, so the crystal may be unstable against one.", "The values with spin–orbit coupling rest on a further run, with no atom moved. All the others leave it out. In our tests on six compounds, our DFT code and VASP differed by 0.01 eV per atom on average in the coupling's effect on the formation energy.", "The hull is built from a list of measured and predicted phases of these elements, in the same method. Most of those were relaxed by a learned potential and then loosely by DFT, which in a few left the potential's cell as it was.", "In our tests the cohesive energies of 22 transition metals missed by 0.4 eV per atom on average, and a compound carries its elements' errors in proportion.", "The states at the Fermi level are averaged over about 0.1 eV.", "A label such as Nb1 counts that element's sites, in the structure's order.", "The formation energy is relative to hcp Hf, bcc Nb and fcc Au.", "Our list of phases has no other structure of this formula, so none was compared."], "values": {"formation_energy_eV_per_atom": -0.197, "energy_above_hull_meV_per_atom": 95, "cohesive_energy_eV_per_atom": 5.86, "band_gap_eV": 0.0, "states_at_fermi_level_per_eV_per_atom": 0.83, "unenhanced_sommerfeld_coefficient_mJ_per_K2_per_mol_of_atoms": 1.95, "density_g_per_cm3": 12.49, "volume_Å3_per_atom": 18.65, "magnetic_order": "none", "formation_energy_with_spin_orbit_eV_per_atom": -0.216, "band_gap_with_spin_orbit_eV": 0.0, "states_at_fermi_level_with_spin_orbit_per_eV_per_atom": 0.86, "dimensions_of_bonding": 3, "is_polar": true, "nearest_neighbours_Å": {"Nb–Nb": 2.8, "Hf–Au": 2.9}, "neighbours": {"Hf": "4 Au at 2.90 Å, 6 Nb (4 at 2.94, 1 at 3.09 and 1 at 3.30 Å) and 4 Hf at 3.42 Å", "Nb1": "8 Nb (4 at 2.80 and 4 at 3.42 Å), 4 Au at 2.95 Å and 2 Hf at 3.09 and 3.30 Å", "Nb2": "8 Nb (4 at 2.80 and 4 at 3.42 Å), 4 Hf at 2.94 Å and 2 Au at 3.11 and 3.28 Å", "Au": "4 Hf at 2.90 Å, 6 Nb (4 at 2.95, 1 at 3.11 and 1 at 3.28 Å) and 4 Au at 3.42 Å"}, "lowest_mixture_of_other_formulas": [{"formula": "HfAu", "space_group": "P4/nmm", "share_of_atoms": 0.5, "formation_energy_eV_per_atom": -0.584, "structure_is_from": "the Materials Project"}, {"formula": "Nb", "share_of_atoms": 0.5}], "energy_above_that_mixture_meV_per_atom": 95}, "structure": {"cell": {"a": 3.417, "c": 6.39}, "sites": [["Hf", "1a", 0, 0, 0], ["Nb", "1a", 0, 0, 0.4828], ["Nb", "1b", 0.5, 0.5, 0.2621], ["Au", "1b", 0.5, 0.5, 0.7485]], "relaxed_in": "r²SCAN", "before_relaxation": {"source": "a calculated one from the Alexandria database", "space_group": "P4mm", "cell": {"a": 3.437, "c": 6.411}, "sites": [["Hf", "1a", 0, 0, 0], ["Nb", "1a", 0, 0, 0.4804], ["Nb", "1b", 0.5, 0.5, 0.2608], ["Au", "1b", 0.5, 0.5, 0.7484]]}}, "notes_on_the_results": {"notes": ["No lower state came from starting with parallel or opposed spins."]}, "run_times": {"relaxation_and_ground_state": ["The learned potential PET-MAD, first guess at the structure, which DFT may not use (4 atoms): 12 s on 4 vCPUs (Intel Xeon).", "Our DFT code, r²SCAN single point, 15 runs: from 6 s (4 atoms, 400 k-points, light settings) to 47 s (8 atoms, 250 k-points, spin-polarised, light settings) on 4 vCPUs, summing to 4.6 min.", "Our DFT code, r²SCAN relaxation (4 atoms, 486 k-points, 5 steps): 13 s on 4 vCPUs (AMD EPYC).", "Our DFT code, r²SCAN relaxation (4 atoms, 2,744 k-points, 5 steps): 19 s on 16 vCPUs (Intel Xeon).", "Our DFT code, r²SCAN single point with band energies (4 atoms, 576 k-points, bands at 270 k-points): 16 s on 4 vCPUs (AMD EPYC).", "Our DFT code, r²SCAN single point with density of states (4 atoms, 1,728 k-points): 45 s on 4 vCPUs (Intel Xeon).", "Our DFT code, r²SCAN+SOC single point with density of states (4 atoms, 1,728 k-points): 17 s on 16 vCPUs (AMD EPYC).", "Together these used 34 vCPU-minutes."]}}